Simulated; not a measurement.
{"formula": "K2BePo2", "space_group": "Ibam", "property": "refractive index and optical absorption", "method": {"name": "r²SCAN+rVV10 by independent particles, moved to HSE06's gap, without excitons, local fields, phonons or spin–orbit coupling", "program": "dft", "known_error": "In our tests on 54 crystals with direct gaps over 1.2 eV, it missed the refractive index measured below the gap by 3% on average, while Abbe numbers were about a quarter too high, and absorption near the edge was often only half the measured."}, "notes": ["If p, d or f levels of Po form a band edge, spin–orbit coupling mixes them, which can shrink the spread between polarisations.", "The onsets share the error of HSE06's gap. We have no test against measurement on compounds of Po or At, and in our tests on 56 of Tl, Pb or Bi, HSE06 without spin–orbit coupling missed the measured gap by 0.5 eV on average, and was usually too wide.", "The remaining notes are on the crystal's structure and ground state.", "Nearly all the compounds of Po from which the hull is built are copies of like elements' compounds, so a missing competing phase is likelier than usual.", "Without spin–orbit coupling, the gap in r²SCAN+rVV10 of a compound of Pb, Bi or Po can be far wider than the real one, as it is in PbTe and Bi₂Te₃.", "With spin–orbit coupling a gap in r²SCAN+rVV10 is usually too narrow, so it needn't be nearer the real one than the gap without."], "caution": "Some of these results are doubtful; see the notes after them.", "values": {"refractive_index_at_long_wavelengths": 2.34, "electronic_permittivity": 5.49, "refractive_index_at_589_nm": 2.57, "refractive_index_at_589_nm_by_polarisation": {"along a": 2.5, "along b": 2.54, "along c": 2.66}, "birefringence_at_long_wavelengths": 0.135, "birefringence_at_589_nm": 0.165, "abbe_number": null, "onset_of_direct_absorption_at_1_per_μm_eV": 2.52, "onset_above_band_gap_eV": 0.06, "onset_of_direct_absorption_at_10_per_μm_eV": 3.23, "direct_absorption_at_589_nm_per_μm": 0, "efficiency_of_an_ideal_solar_cell_0.5_μm_thick_by_direct_absorption_percent": 11.8}, "structure": {"cell": {"a": 7.272, "b": 14.065, "c": 6.799}, "sites": [["K", "8j", 0.1806, 0.3595, 0], ["Be", "4a", 0, 0, 0.25], ["Po", "8j", 0.1828, 0.1035, 0]], "relaxed_in": "r²SCAN+rVV10", "starting_structure": "a guess, made by putting other elements into another crystal's structure, with its cell estimated from like compounds, by learned potentials and a fit to DFT's volumes"}, "ground_state": {"method": "r²SCAN+rVV10", "program": "dft", "energy_above_hull_meV_per_atom": 0, "magnetic_order": "none"}, "notes_on_the_results": {"notes": ["Every transition is moved up by 0.23 eV, which makes the least direct gap 2.47 eV, as in HSE06. That is also its band gap.", "The transition across r²SCAN+rVV10's least direct gap, at Γ, is allowed: its Kane energy 2|p|²/m is 3.41 eV, as a mean over polarisations (10 along a, 0.00 along b and 0.00 along c). Another strong transition lies only 0.06 eV higher, and isn't counted.", "Some polarisation reaches 1 per μm at 2.49 eV, and at 2.58 eV all of them do, a spread of 0.09 eV. By axis, it is first reached at 2.49 eV along a, 2.51 eV along b and 2.58 eV along c.", "Up to 9 eV, the mean ε₂, smoothed by 0.1 eV, has a peak of 12 at 4.9 eV.", "The mean index rises by 0.2785 from 656 to 486 nm, for an Abbe number of 5.6, which doesn't count, since the crystal absorbs at or near those wavelengths.", "Sunlight (AM1.5G) offers 6.6 mA/cm² above the band gap of 2.47 eV, of which a film 500 nm thick on a mirror, with no reflection at its front, absorbs 5.9. With only the radiative loss of a perfect absorber with that gap, a film's efficiency would be 11.8%.", "Spin–orbit coupling, which is left out, narrows the least direct gap by 0.73 eV, and may move the onsets by as much. The absorption at 589 nm could then be much stronger. A solar cell's efficiency could be far from this one."]}, "run_times": {"this_property": ["HSE06 single point with band energies (10 atoms, 32 k-points, bands at 5 k-points): 18 s on 16 vCPUs (AMD EPYC).", "r²SCAN+rVV10 single point with independent-particle optics, 2 runs (10 atoms, 48 k-points): 44 s (1 k-point for the optics, 21 empty bands) and 3.6 min (60 empty bands, k·p interpolation between the k-points) on 4 vCPUs.", "Together these used 22 vCPU-minutes."]}}